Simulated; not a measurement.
{"material": "Cu on ZnO(000-1)", "family": "contacts to zinc oxide and gallium oxide", "design": {"semiconductor": "ZnO", "face": "(000-1)", "contact": "Cu"}, "name": "Cu on ZnO(000-1)", "semiconductor": "ZnO", "semiconductor_face": "(000-1)", "contact": "Cu", "contact_structure": "fcc", "contact_space_group": "Fm-3m", "spin": "none, so any magnetic order is left out", "terminating_element": null, "segregated_element": null, "method": "Periodic cells of alternating semiconductor and contact, each with two interfaces and its own orientation of the contact, which takes the strain. The learned potential PET-MAD chose each cell's endings and arrangement. Our DFT code then relaxed all but the semiconductor's middle in r²SCAN (PAW, 480 eV). A barrier joins r²SCAN's Fermi level to the bulk's HSE06 band edges through the electrostatic potential in that middle, with spin–orbit coupling in the valence edge. It is the named face's, and the interface energy is the mean of that face's and the opposite one's. The interface energy is against the bulk semiconductor and the strained contact, whose strain energy is the learned potential's, at the chemical potentials given, which are in the middle of any range that is left free, and against the pure element for any added atoms. That with no reservoir has each cell at the potentials that favour it least, of those that the two crystals allow. A relaxation has settled once its forces are under 0.12 eV/Å and the next step promises under 0.03 eV, or once they are under 0.35 eV/Å and two steps have gained under 0.03 eV.", "check_against_measurements": {"summary": "This method failed its comparison with measurements on such contacts. Against published electron barriers of 28 contacts on ZnO and β-Ga₂O₃, it was 0.57 eV off (root mean square), and 0.28 eV too low on average. The difference between two contacts was 0.75 eV off, which is worse than the 0.25 eV of predicting none, as it makes barriers vary with the metal far more than measured ones do. Compounds and interface energies are unchecked. That comparison came before the search was made to favour stoichiometric faces, and a rerun of most of its cases was still worse than predicting none. The calculated gaps of ZnO and β-Ga₂O₃ are only 2.50 and 4.19 eV, against a measured 3.35 (as quoted in Allen's thesis, University of Canterbury, 2008) and 4.88 (as quoted by Mock et al., Physical Review B 96, 245205, 2017), so hole barriers are probably too low. So these values are this method's, and aren't known to be a real contact's.", "properties": {}}, "notes": ["on this polar face the barrier is rough, as the potential's slope in the semiconductor's middle is followed in a straight line to the face", "every interface is clean and at 0 K; the search lets the outer 3 to 4 Å of each crystal mix, which for a reactive metal can take up most or all of the contact, as that may be only 11 Å thick", "the search is short and can miss the lowest arrangement, and the barriers have no image lowering or band bending", "the k-mesh is shifted to leave out the zone's centre, so states at a band's very edge aren't sampled; a negative barrier means that the Fermi level lies in the band, and its size is rough", "VASP supplied the band edges' small steps from the k-mesh to the true extrema, and the spin–orbit shift", "in choosing the cells, any more or less O than a stoichiometric face has was priced at whichever end of the semiconductor's range of chemical potentials favours it least", "the search could add or remove outer atoms, so the element that meets the contact needn't be the one that usually ends this face"], "electron_barrier_eV": 0.39, "hole_barrier_eV": 2.11, "hse06_band_gap_eV": 2.5, "interface_energy_J_per_m2": 1.35, "interface_energy_with_no_reservoir_J_per_m2": 1.35, "values_are": "means over the cells", "cells_without_a_result": 0, "barrier_standard_error_eV": 0.19, "barrier_standard_error_is": "from the 0.27 eV by which such a contact's cells usually scatter", "chemical_potentials_against_the_elements_eV": {"Zn": -1.64, "O": -1.64, "Cu": 0.0}, "cells": [{"contact_face": "(111)", "contact_strains_percent": [-2.2, -2.2], "area_angstrom2": 63.6, "formula": "Cu79O63Zn63", "electron_barrier_eV": 0.4, "hole_barrier_eV": 2.09, "interface_energy_J_per_m2": 1.35, "rough_electron_barrier_at_the_opposite_face_eV": 0.56, "k_mesh": [4, 4, 1], "largest_force_eV_per_angstrom": 0.083, "relaxation_settled": true, "thickest_mixed_layer_angstrom": 0.0, "contact_atoms": 79, "contact_atoms_over_3.6_angstrom_from_the_semiconductors": 60, "structure_from_the_learned_potential": {"lattice_angstrom": [[6.478, 5.61, 0.0], [-8.097, 2.805, 0.0], [4.531, 1.763, 38.131]], "species": ["Cu", "Cu", "Cu", "Cu", "Cu", "Cu", "Cu", "Cu", "Cu", "Cu", "Cu", "Cu", "Cu", "Cu", "Cu", "Cu", "Cu", "Cu", "Cu", "Cu", "Cu", "Cu", "Cu", "Cu", "Zn", "Zn", "Zn", "Zn", "Zn", "Zn", "Zn", "O", "O", "O", "O", "O", "O", "O", "Zn", "Zn", "Zn", "Zn", "Zn", "Zn", "Zn", "O", "O", "O", "O", "O", "O", "O", "Zn", "Zn", "Zn", "Zn", "Zn", "Zn", "Zn", "O", "O", "O", "O", "O", "O", "O", "Zn", "Zn", "Zn", "Zn", "Zn", "Zn", "Zn", "O", "O", "O", "O", "O", "O", "O", "Zn", "Zn", "Zn", "Zn", "Zn", "Zn", "Zn", "O", "O", "O", "O", "O", "O", "O", "Zn", "Zn", "Zn", "Zn", "Zn", "Zn", "Zn", "O", "O", "O", "O", "O", "O", "O", "Zn", "Zn", "Zn", "Zn", "Zn", "Zn", "Zn", "O", "O", "O", "O", "O", "O", "O", "Zn", "Zn", "Zn", "Zn", "Zn", "Zn", "Zn", "O", "O", "O", "O", "O", "O", "O", "Zn", "Zn", "Zn", "Zn", "Zn", "Zn", "Zn", "O", "O", "O", "O", "O", "O", "O", "Cu", "Cu", "Cu", "Cu", "Cu", "Cu", "Cu", "Cu", "Cu", "Cu", "Cu", "Cu", "Cu", "Cu", "Cu", "Cu", "Cu", "Cu", "Cu", "Cu", "Cu", "Cu", "Cu", "Cu", "Cu", "Cu", "Cu", "Cu", "Cu", "Cu", "Cu", "Cu", "Cu", "Cu", "Cu", "Cu", "Cu", "Cu", "Cu", "Cu", "Cu", "Cu", "Cu", "Cu", "Cu", "Cu", "Cu", "Cu", "Cu", "Cu", "Cu", "Cu", "Cu", "Cu", "Cu"], "cartesian_positions_angstrom": [[1.86, 6.997, -15.258], [-6.252, 3.272, -15.254], [-3.801, 3.745, -15.251], [-0.568, 6.541, -15.206], [2.666, 2.797, -15.201], [-2.193, 1.871, -15.206], [-2.989, 6.082, -15.169], [3.478, 5.125, -15.175], [5.891, 5.613, -15.172], [1.052, 4.655, -15.174], [-1.369, 4.214, -15.171], [0.224, 2.338, -15.17], [-4.888, 2.8, -13.246], [-0.828, 7.938, -13.143], [3.208, 6.555, -13.143], [-4.09, 5.132, -13.131], [0.793, 6.081, -13.139], [1.589, 1.852, -13.128], [-2.472, 3.277, -13.129], [-1.647, 5.608, -13.029], [2.4, 4.205, -13.029], [-0.842, 1.401, -13.029], [4.829, 4.673, -13.001], [-0.03, 3.737, -12.98], [-3.214, 5.638, -10.815], [3.242, 5.588, -10.815], [-0.028, 0.025, -10.812], [-1.603, 2.8, -10.81], [1.627, 2.836, -10.807], [-0.024, 5.615, -10.806], [-4.854, 2.816, -10.765], [-3.225, 3.754, -10.131], [1.615, 6.544, -10.133], [-6.483, 3.76, -10.132], [0.002, 3.751, -10.11], [-1.614, 6.574, -10.097], [-1.636, 0.946, -10.098], [3.25, 3.738, -10.095], [-3.233, 3.75, -8.136], [1.62, 6.547, -8.138], [-6.481, 3.749, -8.137], [0.001, 3.747, -8.12], [3.242, 3.743, -8.112], [-1.617, 6.556, -8.113], [-1.623, 0.942, -8.114], [-4.857, 2.812, -7.532], [1.619, 2.809, -7.513], [0.004, 5.618, -7.514], [-1.62, 2.815, -7.513], [3.235, 5.616, -7.511], [0.002, 0.012, -7.511], [-3.234, 5.614, -7.51], [-4.858, 2.808, -5.542], [-3.239, 5.611, -5.524], [-1.621, 2.81, -5.527], [0.002, 5.614, -5.528], [0.001, 0.005, -5.526], [1.619, 2.806, -5.527], [3.237, 5.614, -5.525], [-6.474, 3.743, -4.91], [3.238, 3.744, -4.91], [-3.242, 3.742, -4.91], [-1.619, 6.549, -4.91], [-1.619, 0.939, -4.91], [0.0, 3.744, -4.91], [1.619, 6.552, -4.91], [-6.478, 3.74, -2.929], [3.239, 3.74, -2.929], [-3.239, 3.74, -2.929], [-1.619, 6.545, -2.929], [-1.619, 0.935, -2.929], [0.0, 3.74, -2.929], [1.619, 6.545, -2.929], [-4.858, 2.805, -2.296], [-3.239, 5.61, -2.296], [-1.619, 2.805, -2.296], [0.0, 5.61, -2.296], [0.0, 0.0, -2.296], [1.619, 2.805, -2.296], [3.239, 5.61, -2.296], [-4.858, 2.805, -0.316], [-3.239, 5.61, -0.316], [-1.619, 2.805, -0.316], [0.0, 5.61, -0.316], [0.0, 0.0, -0.316], [1.619, 2.805, -0.316], [3.239, 5.61, -0.316], [-6.478, 3.74, 0.316], [3.239, 3.74, 0.316], [-3.239, 3.74, 0.316], [-1.619, 6.545, 0.316], [-1.619, 0.935, 0.316], [0.0, 3.74, 0.316], [1.619, 6.545, 0.316], [-6.478, 3.74, 2.296], [3.239, 3.74, 2.296], [-3.239, 3.74, 2.296], [-1.619, 6.545, 2.296], [-1.619, 0.935, 2.296], [0.0, 3.74, 2.296], [1.619, 6.545, 2.296], [-4.858, 2.805, 2.929], [-3.239, 5.61, 2.929], [-1.619, 2.805, 2.929], [0.0, 5.61, 2.929], [0.0, 0.0, 2.929], [1.619, 2.805, 2.929], [3.239, 5.61, 2.929], [-4.862, 2.793, 4.904], [-3.243, 5.607, 4.908], [-1.621, 2.795, 4.906], [0.004, 5.605, 4.904], [-0.004, -0.0, 4.909], [1.622, 2.801, 4.907], [3.233, 5.609, 4.9], [-6.476, 3.736, 5.531], [3.237, 3.746, 5.538], [-3.243, 3.733, 5.523], [-1.617, 6.54, 5.522], [-1.629, 0.927, 5.543], [-0.002, 3.735, 5.527], [1.62, 6.539, 5.557], [-3.247, 3.723, 7.494], [-1.604, 6.53, 7.494], [-0.006, 3.727, 7.5], [-6.462, 3.734, 7.508], [3.232, 3.772, 7.514], [-1.65, 0.905, 7.521], [1.625, 6.532, 7.536], [-3.244, 5.605, 8.087], [-8.096, 2.798, 8.098], [1.623, 2.806, 8.116], [-1.626, 2.787, 8.118], [0.002, 5.593, 8.15], [-4.852, 2.795, 8.162], [3.223, 5.61, 8.241], [-3.248, 5.597, 10.035], [-8.085, 2.795, 10.055], [-1.621, 2.751, 10.079], [1.633, 2.818, 10.079], [-0.002, 5.574, 10.125], [-4.826, 2.792, 10.143], [3.185, 5.617, 10.261], [-1.634, 6.538, 10.652], [-6.468, 3.742, 10.658], [-0.002, 3.704, 10.699], [-3.201, 3.736, 10.703], [-1.609, 0.9, 10.739], [3.246, 3.712, 10.742], [1.551, 6.562, 10.846], [-1.885, 6.583, 12.541], [-2.8, 4.063, 12.543], [-6.536, 3.963, 12.552], [-0.17, 3.297, 12.553], [-1.062, 0.83, 12.57], [3.535, 3.226, 12.564], [0.801, 6.934, 12.587], [-0.595, 5.951, 14.496], [-3.062, 5.518, 14.502], [-3.909, 3.159, 14.524], [0.172, 1.776, 14.508], [1.022, 4.103, 14.532], [3.44, 4.595, 14.569], [-2.248, 7.861, 14.567], [-6.305, 2.661, 14.565], [-5.502, 5.028, 14.551], [-1.458, 3.64, 14.562], [-2.265, 1.324, 14.597], [1.829, 6.425, 14.655], [3.161, 5.972, 16.682], [-0.09, 3.167, 16.632], [-2.528, 2.711, 16.657], [-4.948, 2.242, 16.678], [-0.902, 7.363, 16.661], [0.714, 5.494, 16.657], [-1.713, 5.046, 16.635], [-4.139, 4.574, 16.646], [-6.572, 4.096, 16.641], [-0.89, 0.831, 16.658], [-3.322, 6.901, 16.661], [2.345, 3.637, 16.643], [-3.593, 1.768, 18.763], [-0.363, 4.567, 18.729], [-2.794, 4.106, 18.743], [-5.219, 3.637, 18.758], [-7.644, 3.16, 18.753], [0.454, 6.906, 18.747], [-1.983, 6.437, 18.752], [-4.416, 5.973, 18.747], [1.258, 2.695, 18.731], [-1.168, 2.229, 18.735], [4.503, 5.502, 18.759], [2.071, 5.037, 18.746], [-3.869, 3.171, 20.853], [-0.629, 5.97, 20.815], [-3.072, 5.507, 20.837], [-5.494, 5.034, 20.847], [0.183, 1.75, 20.83], [-6.292, 2.693, 20.852], [-2.251, 7.834, 20.852], [3.418, 4.572, 20.848], [0.992, 4.098, 20.809], [-1.442, 3.63, 20.808], [-2.242, 1.294, 20.848], [1.811, 6.444, 20.84]]}, "structure_relaxed_in_r2scan": {"lattice_angstrom": [[6.478, 5.61, 0.0], [-8.097, 2.805, 0.0], [4.538, 1.738, 38.137]], "species": ["Cu", "Cu", "Cu", "Cu", "Cu", "Cu", "Cu", "Cu", "Cu", "Cu", "Cu", "Cu", "Cu", "Cu", "Cu", "Cu", "Cu", "Cu", "Cu", "Cu", "Cu", "Cu", "Cu", "Cu", "Zn", "Zn", "Zn", "Zn", "Zn", "Zn", "Zn", "O", "O", "O", "O", "O", "O", "O", "Zn", "Zn", "Zn", "Zn", "Zn", "Zn", "Zn", "O", "O", "O", "O", "O", "O", "O", "Zn", "Zn", "Zn", "Zn", "Zn", "Zn", "Zn", "O", "O", "O", "O", "O", "O", "O", "Zn", "Zn", "Zn", "Zn", "Zn", "Zn", "Zn", "O", "O", "O", "O", "O", "O", "O", "Zn", "Zn", "Zn", "Zn", "Zn", "Zn", "Zn", "O", "O", "O", "O", "O", "O", "O", "Zn", "Zn", "Zn", "Zn", "Zn", "Zn", "Zn", "O", "O", "O", "O", "O", "O", "O", "Zn", "Zn", "Zn", "Zn", "Zn", "Zn", "Zn", "O", "O", "O", "O", "O", "O", "O", "Zn", "Zn", "Zn", "Zn", "Zn", "Zn", "Zn", "O", "O", "O", "O", "O", "O", "O", "Zn", "Zn", "Zn", "Zn", "Zn", "Zn", "Zn", "O", "O", "O", "O", "O", "O", "O", "Cu", "Cu", "Cu", "Cu", "Cu", "Cu", "Cu", "Cu", "Cu", "Cu", "Cu", "Cu", "Cu", "Cu", "Cu", "Cu", "Cu", "Cu", "Cu", "Cu", "Cu", "Cu", "Cu", "Cu", "Cu", "Cu", "Cu", "Cu", "Cu", "Cu", "Cu", "Cu", "Cu", "Cu", "Cu", "Cu", "Cu", "Cu", "Cu", "Cu", "Cu", "Cu", "Cu", "Cu", "Cu", "Cu", "Cu", "Cu", "Cu", "Cu", "Cu", "Cu", "Cu", "Cu", "Cu"], "cartesian_positions_angstrom": [[1.86, 7.004, -15.264], [-6.251, 3.277, -15.264], [-3.804, 3.753, -15.257], [-0.568, 6.548, -15.219], [2.663, 2.803, -15.205], [-2.196, 1.882, -15.214], [-2.99, 6.089, -15.169], [3.476, 5.133, -15.174], [5.89, 5.622, -15.174], [1.049, 4.664, -15.186], [-1.374, 4.224, -15.186], [0.219, 2.348, -15.181], [-4.887, 2.792, -13.254], [-0.822, 7.926, -13.152], [3.208, 6.55, -13.153], [-4.091, 5.12, -13.136], [0.793, 6.071, -13.151], [1.588, 1.841, -13.149], [-2.473, 3.268, -13.139], [-1.643, 5.596, -13.035], [2.398, 4.195, -13.042], [-0.84, 1.393, -13.041], [4.829, 4.663, -12.998], [-0.029, 3.728, -12.992], [-3.209, 5.631, -10.828], [3.239, 5.576, -10.834], [-0.027, 0.017, -10.826], [-1.6, 2.798, -10.821], [1.626, 2.832, -10.823], [-0.023, 5.602, -10.827], [-4.851, 2.805, -10.768], [-3.223, 3.75, -10.129], [1.618, 6.531, -10.135], [-6.485, 3.752, -10.137], [0.002, 3.741, -10.098], [-1.611, 6.567, -10.1], [-1.638, 0.937, -10.107], [3.252, 3.727, -10.1], [-3.232, 3.747, -8.151], [1.62, 6.54, -8.156], [-6.482, 3.747, -8.156], [0.001, 3.742, -8.128], [3.242, 3.739, -8.13], [-1.616, 6.552, -8.13], [-1.624, 0.938, -8.134], [-4.858, 2.807, -7.53], [1.621, 2.804, -7.505], [0.003, 5.614, -7.505], [-1.622, 2.808, -7.505], [3.236, 5.611, -7.507], [0.001, 0.009, -7.508], [-3.234, 5.61, -7.504], [-4.858, 2.807, -5.551], [-3.238, 5.61, -5.531], [-1.621, 2.808, -5.532], [0.002, 5.614, -5.532], [0.002, 0.004, -5.534], [1.62, 2.804, -5.532], [3.238, 5.613, -5.533], [-6.474, 3.74, -4.903], [3.239, 3.743, -4.902], [-3.242, 3.74, -4.903], [-1.619, 6.548, -4.902], [-1.619, 0.937, -4.902], [0.0, 3.742, -4.902], [1.62, 6.551, -4.903], [-6.478, 3.74, -2.929], [3.239, 3.74, -2.929], [-3.239, 3.74, -2.929], [-1.619, 6.545, -2.929], [-1.619, 0.935, -2.929], [0.0, 3.74, -2.929], [1.619, 6.545, -2.929], [-4.858, 2.805, -2.296], [-3.239, 5.61, -2.296], [-1.619, 2.805, -2.296], [0.0, 5.61, -2.296], [0.0, 0.0, -2.296], [1.619, 2.805, -2.296], [3.239, 5.61, -2.296], [-4.858, 2.805, -0.316], [-3.239, 5.61, -0.316], [-1.619, 2.805, -0.316], [0.0, 5.61, -0.316], [0.0, 0.0, -0.316], [1.619, 2.805, -0.316], [3.239, 5.61, -0.316], [-6.478, 3.74, 0.316], [3.239, 3.74, 0.316], [-3.239, 3.74, 0.316], [-1.619, 6.545, 0.316], [-1.619, 0.935, 0.316], [0.0, 3.74, 0.316], [1.619, 6.545, 0.316], [-6.478, 3.74, 2.296], [3.239, 3.74, 2.296], [-3.239, 3.74, 2.296], [-1.619, 6.545, 2.296], [-1.619, 0.935, 2.296], [0.0, 3.74, 2.296], [1.619, 6.545, 2.296], [-4.858, 2.805, 2.929], [-3.239, 5.61, 2.929], [-1.619, 2.805, 2.929], [0.0, 5.61, 2.929], [0.0, 0.0, 2.929], [1.619, 2.805, 2.929], [3.239, 5.61, 2.929], [-4.861, 2.794, 4.905], [-3.243, 5.608, 4.909], [-1.621, 2.796, 4.907], [0.005, 5.606, 4.905], [-0.004, 0.0, 4.91], [1.623, 2.802, 4.908], [3.233, 5.611, 4.901], [-6.475, 3.736, 5.527], [3.238, 3.746, 5.536], [-3.242, 3.734, 5.52], [-1.616, 6.54, 5.519], [-1.628, 0.927, 5.541], [-0.002, 3.735, 5.524], [1.62, 6.539, 5.552], [-3.247, 3.724, 7.494], [-1.605, 6.532, 7.495], [-0.006, 3.729, 7.5], [-6.463, 3.734, 7.507], [3.233, 3.773, 7.515], [-1.651, 0.906, 7.523], [1.625, 6.532, 7.536], [-3.245, 5.605, 8.083], [-8.096, 2.799, 8.094], [1.623, 2.806, 8.108], [-1.625, 2.788, 8.113], [0.001, 5.593, 8.144], [-4.853, 2.795, 8.155], [3.222, 5.61, 8.235], [-3.248, 5.603, 10.041], [-8.082, 2.797, 10.06], [-1.622, 2.756, 10.083], [1.632, 2.821, 10.08], [-0.003, 5.578, 10.129], [-4.826, 2.797, 10.144], [3.185, 5.621, 10.27], [-1.633, 6.541, 10.641], [-6.467, 3.747, 10.648], [-0.002, 3.708, 10.688], [-3.202, 3.739, 10.692], [-1.608, 0.903, 10.726], [3.245, 3.717, 10.731], [1.55, 6.567, 10.837], [-1.899, 6.594, 12.545], [-2.808, 4.08, 12.546], [-6.542, 3.982, 12.551], [-0.172, 3.296, 12.551], [-1.067, 0.833, 12.569], [3.544, 3.242, 12.567], [0.792, 6.945, 12.587], [-0.599, 5.964, 14.498], [-3.066, 5.53, 14.509], [-3.908, 3.166, 14.529], [0.168, 1.786, 14.503], [1.019, 4.116, 14.525], [3.436, 4.605, 14.577], [-2.255, 7.871, 14.572], [-6.308, 2.674, 14.565], [-5.502, 5.036, 14.547], [-1.461, 3.652, 14.557], [-2.267, 1.332, 14.602], [1.826, 6.435, 14.656], [3.161, 5.968, 16.679], [-0.09, 3.164, 16.636], [-2.527, 2.705, 16.661], [-4.948, 2.238, 16.672], [-0.9, 7.358, 16.659], [0.714, 5.49, 16.654], [-1.711, 5.04, 16.639], [-4.139, 4.571, 16.644], [-6.573, 4.091, 16.639], [-0.886, 0.826, 16.66], [-3.32, 6.898, 16.664], [2.343, 3.633, 16.64], [-3.593, 1.763, 18.762], [-0.362, 4.56, 18.731], [-2.793, 4.098, 18.743], [-5.218, 3.629, 18.758], [-7.643, 3.15, 18.754], [0.457, 6.899, 18.748], [-1.981, 6.43, 18.753], [-4.415, 5.966, 18.746], [1.26, 2.687, 18.732], [-1.167, 2.221, 18.734], [4.504, 5.497, 18.755], [2.072, 5.032, 18.746], [-3.865, 3.158, 20.857], [-0.625, 5.957, 20.816], [-3.068, 5.493, 20.838], [-5.491, 5.022, 20.854], [0.185, 1.738, 20.829], [-6.289, 2.681, 20.86], [-2.248, 7.822, 20.852], [3.422, 4.558, 20.847], [0.994, 4.086, 20.81], [-1.438, 3.617, 20.811], [-2.238, 1.28, 20.846], [1.812, 6.431, 20.841]]}}, {"contact_face": "(111)", "contact_strains_percent": [-3.2, -3.2], "area_angstrom2": 36.3, "formula": "Cu46O36Zn36", "electron_barrier_eV": 0.38, "hole_barrier_eV": 2.12, "interface_energy_J_per_m2": 1.35, "rough_electron_barrier_at_the_opposite_face_eV": 0.53, "k_mesh": [6, 6, 1], "largest_force_eV_per_angstrom": 0.076, "relaxation_settled": true, "thickest_mixed_layer_angstrom": 0.0, "contact_atoms": 46, "contact_atoms_over_3.6_angstrom_from_the_semiconductors": 35, "structure_from_the_learned_potential": {"lattice_angstrom": [[6.478, 0.0, 0.0], [3.239, 5.61, 0.0], [1.521, 1.567, 38.222]], "species": ["Cu", "Cu", "Cu", "Cu", "Cu", "Cu", "Cu", "Cu", "Cu", "Cu", "Cu", "Cu", "Cu", "Cu", "Zn", "Zn", "Zn", "Zn", "O", "O", "O", "O", "Zn", "Zn", "Zn", "Zn", "O", "O", "O", "O", "Zn", "Zn", "Zn", "Zn", "O", "O", "O", "O", "Zn", "Zn", "Zn", "Zn", "O", "O", "O", "O", "Zn", "Zn", "Zn", "Zn", "O", "O", "O", "O", "Zn", "Zn", "Zn", "Zn", "O", "O", "O", "O", "Zn", "Zn", "Zn", "Zn", "O", "O", "O", "O", "Zn", "Zn", "Zn", "Zn", "O", "O", "O", "O", "Zn", "Zn", "Zn", "Zn", "O", "O", "O", "O", "Cu", "Cu", "Cu", "Cu", "Cu", "Cu", "Cu", "Cu", "Cu", "Cu", "Cu", "Cu", "Cu", "Cu", "Cu", "Cu", "Cu", "Cu", "Cu", "Cu", "Cu", "Cu", "Cu", "Cu", "Cu", "Cu", "Cu", "Cu", "Cu", "Cu", "Cu", "Cu"], "cartesian_positions_angstrom": [[7.943, 4.706, -15.266], [5.627, 3.895, -15.236], [3.327, 3.104, -15.234], [5.16, 1.501, -15.232], [7.476, 2.291, -15.219], [2.848, 0.708, -15.206], [3.786, 5.505, -15.197], [8.407, 3.378, -13.193], [6.554, 4.966, -13.184], [5.615, 0.165, -13.154], [6.096, 2.565, -13.096], [3.771, 1.77, -13.058], [4.242, 4.178, -13.057], [1.462, 0.97, -12.997], [4.848, 2.817, -10.83], [3.263, 5.599, -10.811], [3.253, 0.044, -10.792], [8.068, 2.802, -10.793], [6.465, 3.768, -10.124], [1.62, 0.943, -10.103], [3.225, 3.737, -10.116], [4.885, 0.949, -10.118], [6.474, 3.751, -8.134], [4.867, 0.943, -8.13], [3.237, 3.743, -8.128], [1.62, 0.941, -8.113], [8.092, 2.814, -7.517], [3.245, 0.01, -7.517], [3.24, 5.612, -7.513], [4.859, 2.813, -7.517], [-0.0, 0.002, -5.527], [1.617, 2.809, -5.53], [3.24, 0.004, -5.531], [4.858, 2.808, -5.531], [4.859, 0.94, -4.909], [6.476, 3.745, -4.909], [1.62, 0.939, -4.911], [3.238, 3.742, -4.909], [4.858, 0.935, -2.929], [6.478, 3.74, -2.929], [1.619, 0.935, -2.929], [3.239, 3.74, -2.929], [0.0, 0.0, -2.296], [1.619, 2.805, -2.296], [3.239, 0.0, -2.296], [4.858, 2.805, -2.296], [0.0, 0.0, -0.316], [1.619, 2.805, -0.316], [3.239, 0.0, -0.316], [4.858, 2.805, -0.316], [4.858, 0.935, 0.316], [6.478, 3.74, 0.316], [1.619, 0.935, 0.316], [3.239, 3.74, 0.316], [4.858, 0.935, 2.296], [6.478, 3.74, 2.296], [1.619, 0.935, 2.296], [3.239, 3.74, 2.296], [0.0, 0.0, 2.929], [1.619, 2.805, 2.929], [3.239, 0.0, 2.929], [4.858, 2.805, 2.929], [-0.004, 0.001, 4.904], [1.617, 2.8, 4.907], [3.242, -0.006, 4.904], [4.852, 2.796, 4.904], [4.856, 0.931, 5.546], [6.472, 3.734, 5.529], [1.621, 0.929, 5.529], [3.237, 3.74, 5.528], [3.239, 3.75, 7.502], [6.456, 3.725, 7.503], [1.632, 0.914, 7.503], [4.855, 0.927, 7.53], [1.616, 2.798, 8.098], [0.008, 0.004, 8.154], [6.479, 5.587, 8.156], [4.839, 2.802, 8.156], [1.615, 2.793, 10.044], [0.036, 0.025, 10.132], [6.489, 5.543, 10.134], [4.799, 2.807, 10.135], [4.856, 0.923, 10.7], [1.668, 0.936, 10.72], [6.458, 3.676, 10.725], [3.197, 3.766, 10.727], [1.997, 1.338, 12.559], [6.633, 3.176, 12.562], [2.678, 3.873, 12.565], [4.879, 0.914, 12.589], [8.084, 2.791, 14.531], [3.448, 1.194, 14.552], [5.779, 1.997, 14.566], [8.543, 5.183, 14.569], [1.116, 0.369, 14.576], [6.225, 4.425, 14.581], [3.946, 3.581, 14.59], [2.063, 1.46, 16.67], [4.382, 2.255, 16.686], [6.696, 3.066, 16.672], [4.843, 4.666, 16.679], [2.531, 3.858, 16.675], [7.159, 5.47, 16.684], [6.227, 0.658, 16.688], [2.99, 2.528, 18.788], [5.303, 3.332, 18.781], [7.619, 4.13, 18.783], [2.528, 0.127, 18.783], [3.454, 4.933, 18.785], [4.84, 0.926, 18.793], [7.154, 1.73, 18.785], [3.914, 3.6, 20.893], [6.229, 4.4, 20.881], [8.542, 5.197, 20.884], [3.452, 1.196, 20.9], [1.143, 0.396, 20.886], [5.762, 2.0, 20.885], [8.078, 2.795, 20.896]]}, "structure_relaxed_in_r2scan": {"lattice_angstrom": [[6.478, 0.0, 0.0], [3.239, 5.61, 0.0], [1.522, 1.596, 38.264]], "species": ["Cu", "Cu", "Cu", "Cu", "Cu", "Cu", "Cu", "Cu", "Cu", "Cu", "Cu", "Cu", "Cu", "Cu", "Zn", "Zn", "Zn", "Zn", "O", "O", "O", "O", "Zn", "Zn", "Zn", "Zn", "O", "O", "O", "O", "Zn", "Zn", "Zn", "Zn", "O", "O", "O", "O", "Zn", "Zn", "Zn", "Zn", "O", "O", "O", "O", "Zn", "Zn", "Zn", "Zn", "O", "O", "O", "O", "Zn", "Zn", "Zn", "Zn", "O", "O", "O", "O", "Zn", "Zn", "Zn", "Zn", "O", "O", "O", "O", "Zn", "Zn", "Zn", "Zn", "O", "O", "O", "O", "Zn", "Zn", "Zn", "Zn", "O", "O", "O", "O", "Cu", "Cu", "Cu", "Cu", "Cu", "Cu", "Cu", "Cu", "Cu", "Cu", "Cu", "Cu", "Cu", "Cu", "Cu", "Cu", "Cu", "Cu", "Cu", "Cu", "Cu", "Cu", "Cu", "Cu", "Cu", "Cu", "Cu", "Cu", "Cu", "Cu", "Cu", "Cu"], "cartesian_positions_angstrom": [[7.956, 4.694, -15.282], [5.642, 3.877, -15.239], [3.338, 3.09, -15.241], [5.175, 1.487, -15.242], [7.491, 2.276, -15.226], [2.865, 0.693, -15.219], [3.802, 5.488, -15.205], [8.398, 3.388, -13.198], [6.548, 4.976, -13.188], [5.61, 0.173, -13.159], [6.092, 2.574, -13.082], [3.764, 1.777, -13.065], [4.235, 4.186, -13.058], [1.459, 0.976, -13.003], [4.852, 2.816, -10.84], [3.266, 5.6, -10.821], [3.251, 0.045, -10.789], [8.063, 2.798, -10.794], [6.462, 3.768, -10.12], [1.619, 0.939, -10.086], [3.224, 3.73, -10.122], [4.885, 0.946, -10.116], [6.471, 3.748, -8.145], [4.865, 0.94, -8.142], [3.236, 3.739, -8.146], [1.617, 0.937, -8.115], [8.09, 2.813, -7.507], [3.244, 0.007, -7.506], [3.237, 5.606, -7.503], [4.856, 2.81, -7.508], [0.001, 0.001, -5.529], [1.619, 2.81, -5.533], [3.243, 0.004, -5.532], [4.86, 2.809, -5.534], [4.861, 0.939, -4.902], [6.478, 3.744, -4.902], [1.621, 0.938, -4.903], [3.239, 3.741, -4.902], [4.858, 0.935, -2.929], [6.478, 3.74, -2.929], [1.619, 0.935, -2.929], [3.239, 3.74, -2.929], [0.0, 0.0, -2.296], [1.619, 2.805, -2.296], [3.239, 0.0, -2.296], [4.858, 2.805, -2.296], [0.0, 0.0, -0.316], [1.619, 2.805, -0.316], [3.239, 0.0, -0.316], [4.858, 2.805, -0.316], [4.858, 0.935, 0.316], [6.478, 3.74, 0.316], [1.619, 0.935, 0.316], [3.239, 3.74, 0.316], [4.858, 0.935, 2.296], [6.478, 3.74, 2.296], [1.619, 0.935, 2.296], [3.239, 3.74, 2.296], [0.0, 0.0, 2.929], [1.619, 2.805, 2.929], [3.239, 0.0, 2.929], [4.858, 2.805, 2.929], [-0.001, 0.002, 4.905], [1.619, 2.802, 4.907], [3.244, -0.005, 4.905], [4.854, 2.798, 4.905], [4.858, 0.931, 5.542], [6.473, 3.734, 5.526], [1.623, 0.929, 5.525], [3.238, 3.741, 5.525], [3.237, 3.75, 7.5], [6.455, 3.723, 7.501], [1.632, 0.915, 7.5], [4.854, 0.926, 7.526], [1.616, 2.797, 8.09], [0.008, 0.004, 8.14], [6.48, 5.585, 8.142], [4.838, 2.799, 8.144], [1.616, 2.796, 10.046], [0.039, 0.03, 10.128], [6.49, 5.543, 10.132], [4.797, 2.807, 10.134], [4.856, 0.922, 10.685], [1.67, 0.937, 10.706], [6.456, 3.675, 10.709], [3.197, 3.77, 10.71], [2.011, 1.334, 12.556], [6.614, 3.167, 12.558], [2.674, 3.889, 12.558], [4.869, 0.897, 12.588], [8.092, 2.781, 14.523], [3.459, 1.18, 14.551], [5.79, 1.979, 14.565], [8.553, 5.174, 14.572], [1.132, 0.354, 14.582], [6.236, 4.409, 14.582], [3.956, 3.569, 14.577], [2.053, 1.466, 16.671], [4.374, 2.258, 16.694], [6.685, 3.069, 16.673], [4.831, 4.667, 16.687], [2.52, 3.86, 16.671], [7.148, 5.476, 16.691], [6.219, 0.661, 16.693], [2.996, 2.516, 18.803], [5.31, 3.32, 18.798], [7.626, 4.116, 18.795], [2.534, 0.116, 18.797], [3.458, 4.919, 18.802], [4.848, 0.911, 18.815], [7.161, 1.718, 18.799], [3.911, 3.619, 20.915], [6.224, 4.421, 20.898], [8.535, 5.216, 20.907], [3.448, 1.217, 20.926], [1.138, 0.414, 20.903], [5.76, 2.022, 20.902], [8.074, 2.813, 20.918]]}}], "run_times": ["structure search with the learned potential PET-MAD, 2 runs (118 to 205 atoms): 530 to 890 s each on 16 vCPUs (AMD EPYC).", "r²SCAN relaxation in our DFT code, 2 runs (118 to 205 atoms): 154 to 323 s each on 16 vCPUs (AMD EPYC, Intel Xeon).", "r²SCAN single point in our DFT code (205 atoms): 721 s on 60 vCPUs (AMD EPYC).", "r²SCAN single point in our DFT code (118 atoms): 328 s on 16 vCPUs (AMD EPYC)."]}